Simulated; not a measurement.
{"formula": "Na4OI2", "space_group": "I4/mmm", "property": "effective masses", "method": {"name": "r²SCAN without spin–orbit coupling or phonons, as the bare bands' conductivity masses, averaged over each edge's carriers at 300 K", "program": "The DFT code and BoltzTraP2 26.3.1", "known_error": "We have no test on bands as narrow as its holes', whose masses depend strongly on the functional, and whose real carriers often hop as small polarons, while in our tests the electrons' masses of 12 semiconductors were 8% off HSE06's."}, "notes": ["A carrier's mass is the harmonic mean over directions.", "The distance to the next band is the least at one k-point, among the states within 0.1 eV of the edge.", "Spin–orbit coupling on its heavy atoms can change the masses markedly.", "Spin–orbit coupling splits a degenerate valence top, and can make the holes' density-of-states mass lighter.", "The remaining notes are on the crystal's structure and ground state.", "The gap in r²SCAN is typically 20 to 30% too narrow, by our tests."], "values": {"electron_mass_mₑ": 0.3, "electron_density_of_states_mass_mₑ": 0.3, "effective_density_of_conduction_states_at_300_K_per_cm3": 4.1e+18, "conduction_bottom_at": "Γ", "distance_to_the_next_conduction_band_eV": 1.42, "hole_mass_mₑ": 6.6, "hole_masses_by_direction_mₑ": {"in the ab plane": 4.8, "along c": 26}, "hole_density_of_states_mass_mₑ": 9.3, "effective_density_of_valence_states_at_300_K_per_cm3": 7.1e+20, "valence_top_at": "Γ", "distance_to_the_next_valence_band_eV": 0.0}, "structure": {"cell": {"a": 4.642, "c": 15.936}, "sites": [["Na", "4c", 0, 0.5, 0], ["Na", "4e", 0, 0, 0.142], ["O", "2a", 0, 0, 0], ["I", "4e", 0, 0, 0.348]], "relaxed_in": "r²SCAN", "starting_structure": "a measured one from the Crystallography Open Database"}, "ground_state": {"method": "r²SCAN", "program": "dft", "energy_above_hull_meV_per_atom": 0, "magnetic_order": "none"}, "notes_on_the_results": {"notes": ["Two bands meet at the valence top."]}, "run_times": {"this_property": ["r²SCAN single point with band energies, 4 runs (7 atoms, 75 k-points): from 7 s (bands at 48 k-points) to 10 s (bands at 118 k-points) on 4 vCPUs (AMD EPYC), summing to 31 s.", "r²SCAN single point with band energies, 2 runs (7 atoms, 75 k-points, bands at 320 k-points): 7 to 9 s each on 16 vCPUs (AMD EPYC).", "BoltzTraP2, band interpolation and Boltzmann transport (7 atoms, 4 bands, 222 irreducible k-points): 12 s on 4 vCPUs (AMD EPYC).", "Together these used 7.1 vCPU-minutes."]}}